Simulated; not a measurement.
{"formula": "Ca2Mg3Au2In", "space_group": "Cm", "property": "electric field gradients and quadrupole couplings", "method": {"name": "r²SCAN", "program": "dft", "known_error": "These runs use's own PAW data, which differ from the ground state's."}, "notes": ["The gradients are for atoms at rest. Vzz is the tensor's principal value of largest size. A coupling is the size of eQVzz/h, for the isotope's tabulated quadrupole moment Q (Stone, IAEA, INDC(NDS)-0833, 2021). A site's number counts its element's sites in the structure's order.", "Spin–orbit coupling is left out, which can move the gradients at and beside Au and In. In our tests it moved some heavy elements' by next to nothing, and Bi's in Bi₂Se₃ by over half."], "caution": "Some of these results are doubtful; see the notes after them.", "values": {"sites": {"Ca1": {"Vzz_1e21_V_per_m2": 2.69, "asymmetry": 0.46, "isotope": "43Ca", "quadrupole_coupling_size_MHz": 2.66, "highest_NQR_line_MHz": 0.557}, "Ca2": {"Vzz_1e21_V_per_m2": 2.22, "asymmetry": 0.83, "isotope": "43Ca", "quadrupole_coupling_size_MHz": 2.19, "highest_NQR_line_MHz": 0.434}, "Mg1": {"Vzz_1e21_V_per_m2": -0.97, "asymmetry": 0.63, "isotope": "25Mg", "quadrupole_coupling_size_MHz": 4.65, "highest_NQR_line_MHz": 1.31}, "Mg2": {"Vzz_1e21_V_per_m2": -1.18, "asymmetry": 0.87, "isotope": "25Mg", "quadrupole_coupling_size_MHz": 5.69, "highest_NQR_line_MHz": 1.54}, "Mg3": {"Vzz_1e21_V_per_m2": 0.97, "asymmetry": 0.58, "isotope": "25Mg", "quadrupole_coupling_size_MHz": 4.65, "highest_NQR_line_MHz": 1.32}, "Au1": {"Vzz_1e21_V_per_m2": 14.0, "asymmetry": 0.66, "Vzz_axis": "at 76° to its shortest bond (to Mg)", "isotope": "197Au", "quadrupole_coupling_size_MHz": 185, "highest_NQR_line_MHz": 98.9}, "Au2": {"Vzz_1e21_V_per_m2": 15.2, "asymmetry": 0.79, "Vzz_axis": "towards a neighbouring Ca", "isotope": "197Au", "quadrupole_coupling_size_MHz": 202, "highest_NQR_line_MHz": 111}, "In": {"Vzz_1e21_V_per_m2": -3.73, "asymmetry": 0.51, "isotope": "115In", "quadrupole_coupling_size_MHz": 69.7, "highest_NQR_line_MHz": 11.4}}}, "structure": {"cell": {"a": 10.587, "b": 4.354, "c": 8.226, "beta": 90.43}, "sites": [["Ca", "2a", 0, 0, 0], ["Ca", "2a", 0.1172, 0, 0.5061], ["Mg", "2a", 0.4014, 0, 0.6993], ["Mg", "2a", 0.4058, 0, 0.3106], ["Mg", "2a", 0.7142, 0, 0.1962], ["Au", "2a", 0.2898, 0, 0.0087], ["Au", "2a", 0.8315, 0, 0.5009], ["In", "2a", 0.6964, 0, 0.8062]], "relaxed_in": "r²SCAN", "starting_structure": "a calculated one from the Open Quantum Materials Database"}, "ground_state": {"method": "r²SCAN", "program": "dft", "energy_above_hull_meV_per_atom": 27, "magnetic_order": "none"}, "notes_on_the_results": {"notes": ["By Löwdin's projections in the DFT code, Au1's d orbitals hold 9.73 electrons, and dxy + dx²−y² − (dxz + dyz)/2 − dz² is −0.01, with z along the axis of Vzz; Au2's d orbitals hold 9.75 electrons, and dxy + dx²−y² − (dxz + dyz)/2 − dz² is 0.00, with z along the axis of Vzz. These counts move charge from anions to cations, so they compare only between sites with like neighbours, and to about 0.03 electron. A positive imbalance makes Vzz more positive, but uneven p orbitals, which aren't counted, often outweigh it.", "The gradient at Au1 and Au2 is less sure than the known error says. Those of linear gold(I) were 11 to 38% too small, and those of square-planar gold(III) up to 1.9 mm/s off, most of all where the measured one is near zero.", "At Ca1, Ca2, Mg1, Mg2, Mg3 and In, a coarser mesh of k-points may change the gradient by up to a quarter, or by 0.04 × 10²¹ V/m² where it is small.", "Where the asymmetry is near 1, Vzz's sign and axis say little."]}, "run_times": {"this_property": ["r²SCAN single point with electric field gradients (8 atoms, 2,160 k-points): 81 s on 16 vCPUs (Intel Xeon).", "r²SCAN single point with electric field gradients on a coarser k-mesh as a check (8 atoms, 1,024 k-points): 2.0 min on 4 vCPUs (Intel Xeon).", "r²SCAN single point (8 atoms, 450 k-points): 20 s on 16 vCPUs (AMD EPYC).", "Together these used 35 vCPU-minutes."]}}